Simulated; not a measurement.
{"material": "Fd-3m YPt₂(100) on Pnma PtSi(011)", "family": "joints between two conductors", "design": {"substrate": "PtSi", "film": "YPt2", "fit": 1}, "method": "One abrupt interface between two stoichiometric slabs in vacuum, at 0 K, with the film strained to the substrate. Each crystal was relaxed beforehand in r²SCAN+rVV10 in VASP. The learned potential PET-MAD ranked its faces and endings, and with D3 chose the arrangement, and but for a ferromagnet set the film's thinning and inner displacements and each slab's far face, which DFT holds as they are. r²SCAN+rVV10 in our DFT code (PAW, 480 eV, dipole correction) relaxed up to 6 Å on each side of the interface, and the same atoms of each slab alone, for up to three pairs of endings. The values are those of the pair with the highest work of separation less what its two cuts cost in the potential.", "check_against_measurements": {"summary": "The works were compared with published values for 30 pairs. The 6 pairs of solid elements, whose values rest on estimated surface energies, were 0.27 J/m² off (root mean square), but the 24 of a metal on a carbide, nitride or boride, mostly measured as liquid drops and then raised by 28% (the median by which the solid metals' calculated surface energies exceed their liquids' measured surface tensions), were 1.3 J/m² too high on average, and their differences hardly beat predicting none (1.15 against 1.26 J/m²). The work functions of 41 faces, nearly all of elements, were 0.31 eV off, and 0.11 eV too low on average. Works between other compounds, and the distance, are unchecked. About a fifth of the library was added after this comparison: most of its magnets, ordered alloys and semimetals, every crystal of over 24 atoms, and those with Pr, Nd or a noble gas.", "properties": {"work of separation": {"bar": "missed, with an error in a change of 1.18 J/m², against a bar of 0.45 and 1.44 for predicting no change", "least_change_taken_as_resolved": "1.45 J/m²"}, "contact potential": {"bar": "missed, with an error in a change of 0.41 eV, against a bar of 0.30 and 0.82 for predicting no change", "least_change_taken_as_resolved": "0.45 eV"}}}, "warnings": ["Nothing tests whether the two crystals would react, or whether this interface could be grown. Other faces, endings or oxygen contents can give very different values."], "caution": "Some of these results are doubtful; see the notes after them.", "substrate": {"formula": "PtSi", "space_group": "Pnma", "lattice_lengths_A": [5.611, 3.606, 5.932], "face": "(011)", "cells_in_the_ending": 1, "outer_planes_before_relaxing": "Si₂, Pt₂ at 0.9 Å, Pt₂ at 1.2 Å, Si₂ at 2.1 Å", "bare_work_function_eV": 5.02}, "film": {"formula": "YPt2", "space_group": "Fd-3m", "lattice_lengths_A": [7.633, 7.633, 7.633], "face": "(100)", "cells_in_the_ending": 1, "outer_planes_before_relaxing": "Pt, Y at 1.0 Å, Pt₂ at 1.9 Å, Y at 2.9 Å", "bare_work_function_eV": 3.87}, "fit": "4 cells of YPt₂(100) on 3 of PtSi(011), with [011] along [100], in 116.8 Å² and 180 atoms; the film is strained by +4.0% and −3.5% in the plane and +0.1% along its normal", "values": {"work_of_separation_J_per_m2": 3.23, "shortest_distance_across_A": 2.33, "contact_potential_eV": -1.15}, "standard_errors": {}, "definitions": {"work_of_separation_J_per_m2": "The energy to part the interface into two relaxed slabs, with the film still strained.", "shortest_distance_across_A": "The shortest distance between an atom of the substrate and one of the film.", "contact_potential_eV": "The film's work function less the substrate's, on the bare faces that join."}, "search": ["the learned potential PET-MAD, with D3's dispersion, relaxed 30 placings of 3 pairs of endings, and has a work of separation of 3.42 J/m² for this one", "PtSi ends, before relaxing and in one cell of its face, in Si₂, Pt₂ at 0.9 Å, Pt₂ at 1.2 Å, Si₂ at 2.1 Å", "YPt₂ ends, before relaxing and in one cell of its face, in Pt, Y at 1.0 Å, Pt₂ at 1.9 Å, Y at 2.9 Å"], "other_endings": ["in the same DFT with YPt₂ ending in Y, Pt₂ at 1.0 Å, Y at 1.9 Å, Pt₂ at 2.9 Å, which ranks 0.47 J/m² behind: contact potential −1.59 eV and work of separation 2.80 J/m²", "in the same DFT with YPt₂ ending in Pt₂, Y at 1.0 Å, Pt₂ at 1.9 Å, Y at 2.9 Å, which ranks 0.62 J/m² behind: contact potential −0.58 eV and work of separation 2.75 J/m²"], "bonding": "shortest distance across 2.33 Å (Pt–Si, the film's atom first); contacts within 1.17 times their covalent radii and 0.7 Å of both atoms' shortest: Pt–Si 12.8 per nm² at 2.33–2.73 Å, Pt–Pt 9.4 per nm² at 2.64–2.94 Å, Y–Pt 5.1 per nm² at 2.88–3.47 Å, Y–Si 2.6 per nm² at 2.99–3.04 Å", "structure": {"cell_A": [[5.611, 0.0, 0.0], [0.0, 20.825, 0.0], [0.0, 0.0, 38.4]], "symbols": "Si Si Pt Pt Pt Pt Si Si Si Si Pt Pt Pt Pt Si Si Si Si Pt Pt Pt Pt Si Si Si Si Pt Pt Pt Pt Si Si Si Si Pt Pt Pt Pt Si Si Si Si Pt Pt Pt Pt Si Si Si Si Pt Pt Pt Pt Si Si Si Si Pt Pt Pt Pt Si Si Si Si Pt Pt Pt Pt Si Si Si Si Pt Pt Pt Pt Si Si Si Si Pt Pt Pt Pt Si Si Si Si Pt Pt Pt Pt Si Si Pt Y Pt Pt Y Pt Pt Y Pt Pt Y Pt Pt Y Pt Pt Y Pt Pt Y Pt Pt Y Pt Pt Y Pt Pt Y Pt Pt Y Pt Pt Y Pt Pt Y Pt Pt Y Pt Pt Y Pt Pt Y Pt Pt Y Pt Pt Y Pt Pt Y Pt Pt Y Pt Pt Y Pt Pt Y Pt Pt Y Pt Pt Y Pt Pt Y Pt Pt Y Pt Pt Y Pt Pt Y Pt", "substrate_atoms": 96, "positions_from_the_learned_potential_A": [[4.64, 3.05, 6.93], [3.78, 6.52, 6.94], [2.8, 1.65, 7.74], [5.61, 5.12, 7.75], [2.85, 4.51, 7.98], [5.57, 1.03, 7.98], [1.01, 3.09, 8.71], [1.79, 6.56, 8.71], [4.58, 4.79, 9.86], [3.84, 1.32, 9.86], [2.81, 3.37, 10.73], [5.61, 6.84, 10.73], [2.78, 6.26, 10.99], [0.02, 2.78, 10.99], [0.99, 4.84, 11.87], [1.81, 1.37, 11.87], [4.62, 6.56, 12.94], [3.81, 3.08, 12.92], [2.86, 5.12, 13.81], [0.02, 1.7, 13.75], [2.83, 1.12, 14.09], [0.05, 4.56, 14.01], [1.05, 6.6, 14.89], [1.82, 3.13, 15.04], [4.58, 1.29, 16.04], [3.8, 4.69, 16.04], [2.66, 0.01, 16.84], [5.57, 3.32, 16.61], [2.66, 2.88, 17.32], [0.19, 6.19, 17.11], [1.3, 1.17, 18.64], [2.04, 5.04, 18.17], [4.64, 9.99, 6.93], [3.78, 13.47, 6.94], [2.8, 8.59, 7.74], [5.61, 12.06, 7.75], [2.85, 11.45, 7.98], [5.57, 7.98, 7.98], [1.01, 10.03, 8.71], [1.79, 13.5, 8.71], [4.58, 11.73, 9.86], [3.84, 8.26, 9.86], [2.81, 10.31, 10.73], [5.61, 13.78, 10.73], [2.78, 13.2, 10.99], [0.02, 9.73, 10.99], [0.99, 11.78, 11.87], [1.81, 8.31, 11.87], [4.6, 13.5, 12.94], [3.84, 10.03, 12.93], [2.8, 12.09, 13.7], [0.01, 8.65, 13.81], [2.83, 8.05, 13.98], [5.6, 11.56, 14.15], [1.08, 13.59, 14.98], [1.72, 10.08, 14.95], [4.85, 8.24, 16.1], [3.76, 11.71, 15.99], [2.92, 6.82, 16.51], [0.27, 10.19, 17.22], [3.04, 9.6, 16.85], [5.55, 13.0, 16.93], [1.46, 8.16, 18.03], [1.6, 11.92, 18.4], [4.64, 16.93, 6.93], [3.78, 20.41, 6.94], [2.8, 15.53, 7.74], [5.61, 19.0, 7.75], [2.85, 18.39, 7.98], [5.57, 14.92, 7.98], [1.01, 16.97, 8.71], [1.79, 20.44, 8.71], [4.58, 18.67, 9.86], [3.84, 15.2, 9.86], [2.81, 17.25, 10.73], [5.61, 20.72, 10.73], [2.78, 20.14, 10.99], [0.02, 16.67, 10.99], [0.99, 18.73, 11.87], [1.81, 15.25, 11.87], [4.61, 20.47, 12.92], [3.81, 16.98, 12.93], [2.8, 19.06, 13.76], [5.57, 15.55, 13.81], [2.79, 15.0, 14.06], [5.58, 18.47, 14.01], [1.05, 20.54, 14.87], [1.72, 17.04, 14.86], [4.58, 15.11, 16.14], [3.7, 18.72, 16.03], [2.71, 13.72, 16.82], [5.5, 17.25, 16.63], [2.62, 16.67, 16.97], [5.54, 20.04, 16.89], [1.02, 16.58, 18.84], [1.8, 18.85, 17.91], [5.03, 10.74, 31.47], [2.22, 11.47, 30.92], [3.69, 14.07, 30.0], [0.75, 14.07, 30.01], [5.03, 11.57, 28.97], [2.21, 12.63, 28.26], [2.22, 10.01, 28.0], [5.02, 14.13, 27.07], [0.81, 11.52, 26.22], [3.62, 11.52, 26.22], [2.22, 14.12, 25.31], [5.02, 10.22, 24.31], [5.02, 12.82, 24.31], [2.22, 11.54, 23.28], [3.66, 14.12, 22.4], [0.86, 14.13, 22.46], [5.03, 11.52, 21.55], [2.16, 12.97, 20.45], [2.12, 10.38, 20.52], [5.09, 14.09, 19.56], [3.95, 11.59, 18.75], [5.03, 5.54, 31.47], [2.22, 6.26, 30.92], [3.69, 8.86, 30.0], [0.75, 8.86, 30.01], [5.03, 6.36, 28.97], [2.21, 7.42, 28.26], [2.22, 4.81, 28.0], [5.02, 8.92, 27.07], [0.81, 6.31, 26.22], [3.62, 6.32, 26.22], [2.22, 8.92, 25.31], [5.02, 5.01, 24.31], [5.02, 7.62, 24.31], [2.25, 6.34, 23.38], [3.49, 8.87, 22.42], [0.72, 8.97, 22.36], [5.1, 6.32, 21.64], [1.88, 7.77, 20.29], [2.08, 5.17, 20.61], [4.61, 8.92, 19.56], [3.93, 6.31, 19.05], [5.03, 0.33, 31.47], [2.22, 1.06, 30.92], [3.69, 3.66, 30.0], [0.75, 3.66, 30.01], [5.03, 1.15, 28.97], [2.21, 2.22, 28.26], [2.22, 20.43, 28.0], [5.02, 3.71, 27.07], [0.81, 1.11, 26.22], [3.62, 1.11, 26.22], [2.22, 3.71, 25.31], [5.02, 20.63, 24.31], [5.02, 2.41, 24.31], [2.26, 1.13, 23.29], [3.59, 3.73, 22.44], [0.83, 3.64, 22.38], [5.08, 1.16, 21.53], [2.46, 2.62, 20.22], [2.29, 0.03, 20.54], [5.18, 3.87, 19.47], [4.55, 1.21, 18.72], [5.03, 15.95, 31.47], [2.22, 16.68, 30.92], [3.69, 19.28, 30.0], [0.75, 19.28, 30.01], [5.03, 16.77, 28.97], [2.21, 17.84, 28.26], [2.22, 15.22, 28.0], [5.02, 19.33, 27.07], [0.81, 16.73, 26.22], [3.62, 16.73, 26.22], [2.22, 19.33, 25.31], [5.02, 15.43, 24.31], [5.02, 18.03, 24.31], [2.33, 16.76, 23.34], [3.63, 19.28, 22.36], [0.85, 19.35, 22.39], [5.18, 16.71, 21.69], [2.09, 18.26, 20.19], [2.25, 15.6, 20.61], [4.84, 19.3, 19.59], [4.26, 16.61, 19.05]], "relaxed_positions_A": [[4.64, 3.05, 6.93], [3.78, 6.52, 6.94], [2.8, 1.65, 7.74], [5.61, 5.12, 7.75], [2.85, 4.51, 7.98], [5.57, 1.03, 7.98], [1.01, 3.09, 8.71], [1.79, 6.56, 8.71], [4.58, 4.79, 9.86], [3.84, 1.32, 9.86], [2.81, 3.37, 10.73], [5.61, 6.84, 10.73], [2.78, 6.26, 10.99], [0.02, 2.78, 10.99], [0.99, 4.84, 11.87], [1.81, 1.37, 11.87], [4.62, 6.58, 12.95], [3.81, 3.1, 12.94], [2.87, 5.13, 13.84], [0.02, 1.71, 13.74], [2.83, 1.14, 14.11], [0.07, 4.58, 14.02], [1.05, 6.61, 14.92], [1.82, 3.14, 15.08], [4.55, 1.34, 16.06], [3.8, 4.72, 16.1], [2.67, 0.04, 16.89], [5.56, 3.35, 16.65], [2.64, 2.9, 17.37], [0.21, 6.24, 17.14], [1.3, 1.2, 18.71], [2.04, 5.07, 18.21], [4.64, 9.99, 6.93], [3.78, 13.47, 6.94], [2.8, 8.59, 7.74], [5.61, 12.06, 7.75], [2.85, 11.45, 7.98], [5.57, 7.98, 7.98], [1.01, 10.03, 8.71], [1.79, 13.5, 8.71], [4.58, 11.73, 9.86], [3.84, 8.26, 9.86], [2.81, 10.31, 10.73], [5.61, 13.78, 10.73], [2.78, 13.2, 10.99], [0.02, 9.73, 10.99], [0.99, 11.78, 11.87], [1.81, 8.31, 11.87], [4.62, 13.52, 12.95], [3.84, 10.05, 12.94], [2.81, 12.1, 13.71], [0.0, 8.65, 13.83], [2.82, 8.05, 13.97], [5.61, 11.56, 14.16], [1.08, 13.6, 15.0], [1.75, 10.1, 14.94], [4.85, 8.29, 16.14], [3.81, 11.73, 16.02], [2.93, 6.86, 16.54], [0.26, 10.22, 17.26], [3.02, 9.65, 16.87], [5.59, 13.05, 17.01], [1.48, 8.21, 18.1], [1.56, 11.95, 18.5], [4.64, 16.93, 6.93], [3.78, 20.41, 6.94], [2.8, 15.53, 7.74], [5.61, 19.0, 7.75], [2.85, 18.39, 7.98], [5.57, 14.92, 7.98], [1.01, 16.97, 8.71], [1.79, 20.44, 8.71], [4.58, 18.67, 9.86], [3.84, 15.2, 9.86], [2.81, 17.25, 10.73], [5.61, 20.72, 10.73], [2.78, 20.14, 10.99], [0.02, 16.67, 10.99], [0.99, 18.73, 11.87], [1.81, 15.25, 11.87], [4.6, 20.48, 12.93], [3.8, 16.99, 12.94], [2.81, 19.08, 13.8], [5.57, 15.56, 13.82], [2.79, 14.99, 14.04], [5.59, 18.47, 14.0], [1.03, 20.55, 14.9], [1.73, 17.04, 14.87], [4.6, 15.16, 16.2], [3.72, 18.76, 16.08], [2.75, 13.73, 16.77], [5.53, 17.31, 16.62], [2.65, 16.7, 16.99], [5.55, 20.13, 16.94], [1.07, 16.57, 18.88], [1.77, 18.85, 17.92], [5.05, 10.78, 31.51], [2.25, 11.5, 30.97], [3.72, 14.11, 30.05], [0.78, 14.11, 30.05], [5.05, 11.6, 29.02], [2.24, 12.67, 28.3], [2.24, 10.05, 28.04], [5.05, 14.16, 27.12], [0.84, 11.55, 26.27], [3.64, 11.56, 26.26], [2.24, 14.16, 25.35], [5.04, 10.25, 24.35], [5.05, 12.86, 24.36], [2.16, 11.57, 23.33], [3.6, 14.15, 22.52], [0.8, 14.15, 22.43], [4.95, 11.56, 21.59], [2.21, 13.0, 20.51], [2.1, 10.42, 20.55], [5.07, 14.11, 19.63], [3.91, 11.61, 18.74], [5.05, 5.57, 31.51], [2.25, 6.3, 30.97], [3.72, 8.9, 30.05], [0.78, 8.9, 30.05], [5.05, 6.4, 29.02], [2.24, 7.46, 28.3], [2.24, 4.84, 28.04], [5.05, 8.96, 27.12], [0.84, 6.35, 26.27], [3.64, 6.35, 26.26], [2.24, 8.95, 25.35], [5.04, 5.05, 24.35], [5.05, 7.65, 24.36], [2.22, 6.37, 23.42], [3.45, 8.91, 22.5], [0.67, 9.0, 22.35], [5.07, 6.34, 21.67], [1.94, 7.8, 20.34], [2.14, 5.21, 20.64], [4.64, 8.96, 19.62], [3.99, 6.35, 19.04], [5.05, 0.37, 31.51], [2.25, 1.09, 30.97], [3.72, 3.69, 30.05], [0.78, 3.69, 30.05], [5.05, 1.19, 29.02], [2.24, 2.25, 28.3], [2.24, 20.46, 28.04], [5.05, 3.75, 27.12], [0.84, 1.14, 26.27], [3.64, 1.15, 26.26], [2.24, 3.75, 25.35], [5.04, 20.67, 24.35], [5.05, 2.45, 24.36], [2.25, 1.16, 23.33], [3.56, 3.76, 22.52], [0.8, 3.69, 22.38], [5.06, 1.19, 21.59], [2.43, 2.63, 20.29], [2.27, 0.05, 20.6], [5.19, 3.88, 19.51], [4.54, 1.23, 18.79], [5.05, 15.99, 31.51], [2.25, 16.71, 30.97], [3.72, 19.31, 30.05], [0.78, 19.31, 30.05], [5.05, 16.81, 29.02], [2.24, 17.87, 28.3], [2.24, 15.26, 28.04], [5.05, 19.37, 27.12], [0.84, 16.76, 26.27], [3.64, 16.76, 26.26], [2.24, 19.36, 25.35], [5.04, 15.46, 24.35], [5.05, 18.07, 24.36], [2.29, 16.78, 23.4], [3.61, 19.3, 22.42], [0.85, 19.36, 22.42], [5.12, 16.74, 21.73], [2.12, 18.29, 20.21], [2.27, 15.63, 20.67], [4.87, 19.33, 19.66], [4.3, 16.63, 19.04]], "largest_force_eV_per_A": 0.037}, "notes_on_the_results": {"known_limit": "The crystals have begun to react or mix, which the values include, where atoms have lost at least half of their shortest bonds to their own crystal and are bonded to the other: 1 Si of PtSi (from Pt to Pt). Where a line on other endings gives only their values, their warnings weren't printed. Such an ending may have a field, charge in its bands, next to no gap or rearranged atoms, as about half of those in a test of junctions did.", "warnings": ["The interface has rearranged, moving an atom of Si in PtSi by 1.3 Å. The work includes that, and another search could end elsewhere."]}, "run_times": ["structure search with the learned potential PET-MAD and D3 (180 atoms): 567 s on 16 vCPUs (AMD EPYC).", "r²SCAN+rVV10 relaxation of a slab in our DFT code, 7 runs (84 to 180 atoms): 154 to 1,232 s each on 16 vCPUs (AMD EPYC, Intel Xeon).", "r²SCAN+rVV10 single point of a slab in our DFT code, 7 runs (84 to 180 atoms): 46 to 385 s each on 16 vCPUs (AMD EPYC, Intel Xeon)."]}